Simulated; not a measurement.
{"formula": "TlMo3Te3", "space_group": "P6_3/m", "property": "optical response and colour of a metal", "method": {"name": "r²SCAN+rVV10", "program": "dft", "known_error": "In our tests on 21 metals, its reflectance near 633 nm missed the measured one by 4 percentage points in the median, but by 19 to 28 in copper, TiN and AuAl₂, and in an earlier test by 38 in VN."}, "notes": ["The spectrum is that of independent particles, without local fields or spin–orbit coupling. The free electrons' damping isn't calculated, but taken as 0.1 eV. The transitions between bands are smeared by 0.1 eV, and their lifetimes, which would smooth peaks and dips, are left out.", "A reflectance is a flat surface's at normal incidence, and the colour is that of its mirror reflection in daylight. They and ε are means over polarisations. The film is free-standing and has that mean ε, and the sunlight is AM1.5G. The sphere is far smaller than the wavelength, and a value for a range is a mean over photon energy.", "The lowest plasmon is taken as the first energy at which ε₁ rises through zero with an ε₂ under 2, or under 5 if that zero is sharp. The strongest peak of energy loss can lie far higher."], "caution": "Some of these results are doubtful; see the notes after them.", "structure": {"cell": {"a": 9.542, "c": 4.582}, "sites": [["Tl", "2c", "1/3", "2/3", 0.25], ["Mo", "6h", 0.029, 0.1719, 0.25], ["Te", "6h", 0.3686, 0.3062, 0.25]], "relaxed_in": "r²SCAN+rVV10", "starting_structure": "a measured one from the Crystallography Open Database"}, "values": {"unscreened_plasma_energy_of_free_electrons_eV": 1.53, "least_unscreened_plasma_energy_over_polarisations_eV": 0.22, "polarisation_of_plasmon_and_onset": "along c", "lowest_plasmon_eV": 0.59, "interband_onset_eV": 0.84, "width_of_clear_window_above_plasmon_eV": 0.25, "reflectance_percent": {"450 nm": 48, "550 nm": 47, "633 nm": 45, "650 nm": 45}, "permittivity_at_633_nm": {"ε1": 20, "ε2": 12}, "interband_ε2": {"0.5 eV": 0.04, "0.75 eV": 0.8, "1 eV": 1.5, "1.25 eV": 4.6, "1.5 eV": 6.3, "2 eV": 13, "3 eV": 19, "5 eV": 15}, "colour_CIELAB": {"L*": 74, "a*": 0, "b*": -1, "C*": 1}, "sunlight_absorbed_by_an_opaque_piece_percent": 56, "daylight_through_a_10_nm_film_percent": 23, "width_of_hyperbolic_range_eV": 0.23, "absorption_of_a_small_sphere_in_water_um2_per_um3": {"400 to 700 nm": 6.9, "700 to 1350 nm": 1.3}, "mean_interband_ε2_from_800_to_2500_nm": 2.6}, "ground_state": {"method": "r²SCAN+rVV10", "program": "dft", "energy_above_hull_meV_per_atom": 0, "magnetic_order": "none"}, "notes_on_the_results": {"notes": ["The free electrons' plasma energy is 1.53 eV (0.2 across c and 2.6 along c). The plasmon is given for light polarised along c, where the crystal conducts best. With the transitions between bands, the lowest plasmon lies at 0.59 eV, where that polarisation's ε₁ rises through zero and ε₂, with the free electrons' part, is 3.3. With such a loss a zero counts only if its width is under a fifth of its energy, and this one's width is 0.09 eV, which depends on the assumed damping. By axis, the lowest plasmons are: none under 8 eV across c and 0.59 eV along c.", "Up to 8 eV, the mean ε₂ of the transitions between bands has a local peak of 20 at 2.9 eV. For light polarised along c, the ε₂ of the transitions between bands first reaches 1 at 0.84 eV. It stays under 1 from the plasmon up to 0.84 eV, which is a clear window of 0.25 eV.", "At 633 nm, depending on the polarisation, it reflects 43% across c and 48% along c, a contrast of 4 points by the unrounded values.", "Between 0.5 and 5 eV, a small sphere of it in water absorbs with its most prominent peak at 0.55 eV, where its cross-section for each volume is 4.8 μm² per μm³ and ε is −3.0 + 4.1i for the polarisation that absorbs most. By 5 eV that cross-section has risen further, to 35. The sphere's plasmon needs ε₁ near −3.5 and a small ε₂.", "From 0.3 eV, the lowest energy that is looked at, to 0.53 eV the crystal is hyperbolic: ε₁ is negative for one polarisation and positive for another, and in both larger in size than ε₂. The loss matters least at 0.35 eV, where ε is 17 + 0.16i across c and −34 + 15i along c. Its upper end is set by the negative ε₁, and just beyond it ε is −3.8 + 4.3i along c.", "Its free electrons move almost only along one direction. Such a metal often opens a gap by a Peierls distortion, which needs a larger cell or less symmetry than the relaxation allows.", "The remaining notes are on the crystal's structure and ground state.", "An estimate puts this formula's other structure higher. It rests on a stored DFT result in the DFT code's r²SCAN, shifted by a fit to the scale of the DFT code's r²SCAN+rVV10. Only the shift depends on a structure that a learned potential relaxed."]}, "run_times": {"this_property": ["r²SCAN+rVV10 single point with independent-particle optics (14 atoms, 128 k-points, 130 empty bands): 78 min on 4 vCPUs (AMD EPYC)."]}}